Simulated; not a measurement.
{"formula": "Cu3SbSe4", "space_group": "I-42m", "property": "relaxed structure and ground state", "method": {"name": "PBEsol", "program": "dft", "in_general": "The crystal is relaxed with density functional theory in a plane-wave PAW code, using PBEsol, a GGA functional, with spin. DFT starts from a learned potential's guess (PET-MAD or PET-OMat) where that lies near the starting structure, and from the starting structure too where the guess goes far. A few collinear magnetic orders are tried wherever a moment survives, and the relaxation keeps the starting symmetry unless such an order lowers it. All this is at 0 K, for perfectly ordered crystals, without zero-point energy, spin–orbit coupling, a Hubbard U or long-range dispersion forces."}, "structure": {"cell": {"a": 5.628, "c": 11.18}, "sites": [["Cu", "2a", 0, 0, 0], ["Cu", "4d", 0, 0.5, 0.25], ["Sb", "2b", 0, 0, 0.5], ["Se", "8i", 0.2302, 0.2302, 0.1353]], "relaxed_in": "PBEsol", "starting_structure": "a measured one from the Crystallography Open Database", "before_relaxation": {"space_group": "I-42m", "cell": {"a": 5.661, "c": 11.28}, "sites": [["Cu", "2a", 0, 0, 0], ["Cu", "4d", 0, 0.5, 0.25], ["Sb", "2b", 0, 0, 0.5], ["Se", "8i", 0.2421, 0.2421, 0.1313]]}}, "values": {"volume_Å3_per_atom": 22.13, "density_g_per_cm3": 5.89, "formation_energy_eV_per_atom": -0.154, "band_gap_eV": 0.0, "magnetic_order": "none"}, "measured": ["Measured at an unlisted temperature: a = 5.661 Å and c = 11.280 Å (Zeitschrift für Kristallographie 209, 685, 1994; COD 8104120). The relaxed volume is 2.0% smaller. In the measured cell, the relaxed fractional coordinates put every atom within 0.11 Å of its measured place."], "notes_on_the_results": {"notes": ["Relaxed Cu₃SbSe₄: space group I-42m, 8 atoms in the primitive cell, 22.13 Å³ per atom, 5.89 g/cm³", "Neighbours: Cu1 has 4 Se at 2.38 Å [CuSe₄ tetrahedron, angles 101 to 114°]. Cu2 has 4 Se at 2.37 Å [CuSe₄ tetrahedron, angles 107 to 115°]. Sb has 4 Se at 2.63 Å [SbSe₄ tetrahedron]. Se has 3 Cu (2 at 2.37 and 1 at 2.38 Å) and 1 Sb at 2.63 Å. The shortest Cu–Cu distance is 3.97 Å and Cu–Sb 3.97 Å.", "Formation energy: −0.154 eV per atom, from fcc Cu (space group Fm-3m), rhombohedral Sb (space group R-3m) and trigonal Se (space group P3_121).", "Magnetism: no moments. No lower state came from starting with parallel spins.", "Band gap (PBEsol): none, so it is a metal. The density of states at the Fermi level, averaged over about 0.1 eV, is 0.31 per eV per atom."]}, "run_times": {"this_calculation": ["PBEsol single point, 5 runs (8 atoms): from 9 s (200 k-points, light settings) to 45 s (200 k-points, spin-polarised, light settings) on 4 vCPUs (Intel Xeon), summing to 2.1 min.", "PBEsol relaxation (8 atoms, 200 k-points, 5 steps): 61 s on 4 vCPUs (Intel Xeon).", "PBEsol single point with band energies (8 atoms, 245 k-points, bands at 114 k-points): 49 s on 4 vCPUs (Intel Xeon).", "Together these used 16 vCPU-minutes."]}}